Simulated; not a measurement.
{"series": "Si3H8* + I* → SiH3SiH2SiH2* + HI* on NbSi₂(10-12)", "what_changes": "the layer that covers the face", "about": "These values are gathered from the members' own records, and the series may have further members that aren't given here. A pair of members is compared in the methods that have both. The methods disagree on it if two put it in opposite orders, each by more than any stated margin, and it's otherwise too close to tell if one is within that margin. Signs are counted likewise. A percentage is null where the mean size is within the margin. Agreement between methods doesn't show that they're right.", "quantities": [{"quantity": "the top above the reactants, in eV", "methods_and_checks": ["Plane-wave PAW DFT. rev-vdW-DF2 made the structures and vibrations, from starts that learned potentials proposed, and r²SCAN+rVV10, optB88-vdW and RPBE are single points on those structures. optB88-vdW is close kin to rev-vdW-DF2, so their agreement shows little. RPBE has no dispersion, so it binds large fragments too weakly, to the slab and to each other. A star marks what is adsorbed. Energies are electronic, with no zero-point energy unless they say so. PET-MAD ran with D3 dispersion. A covered cell keeps its whole layer, and no barrier to getting through that is counted. Against 15 barriers of small molecules on Ru, Rh, Ir and NiAl, derived from measurements (three are those of functionals that match molecular beams, one of them RPBE), the mean absolute error was 0.41 eV (46% of the mean size) in rev-vdW-DF2, 0.50 (55%) in r²SCAN+rVV10, 0.35 (39%) in optB88-vdW and 0.16 (18%) in RPBE. On average rev-vdW-DF2 put the 7 from the gas 0.56 eV (77%) too low, the 5 splittings on the surface 0.29 eV (31%) too low and the 3 recombinations 0.28 eV (22%) too high. In rev-vdW-DF2, 29 differences between them of over 0.2 eV (0.87 on average) were 58% off, and 86% had the right sign. So rev-vdW-DF2 missed our pass mark (0.2 eV and 25%, with differences under 50% off and 85% right in sign). RPBE met it. Trends between faces are barely tested. No measured case had a halogen, a precursor or a large ligand, or was on Mo or a silicide. That check is of clean faces. Among spectators only two values were checked, water's binding among O on Ru and CO's barrier to burning among O on Rh (with 0.44 of a layer, against the measured 0.5), and the mean absolute error was 0.18 eV (20% of the mean size) in rev-vdW-DF2, 0.33 (37%) in r²SCAN+rVV10, 0.18 (21%) in optB88-vdW and 0.27 (30%) in RPBE. These are too few for a pass."], "members": [{"member": "none", "note": "In DFT a rough band between a minimum of the reactants and one of the products showed no saddle above both, so the top is the highest minimum on it.", "rev-vdW-DF2": 1.49, "r²SCAN+rVV10": 1.56, "optB88-vdW": 1.24, "RPBE": 1.42}, {"member": "I*, 8 in the cell, or 5.2 a nm²", "note": "Its own record lists doubts.", "rev-vdW-DF2": 1.9, "r²SCAN+rVV10": 2.0, "optB88-vdW": 2.0, "RPBE": 1.89}], "agreement": {"margin": 0.05, "all methods but RPBE": {"on_each_member's_sign": {"agree": 2, "disagree": 0}, "on_each_pair's_order": {"agree": 1, "disagree": 0}}, "all methods": {"on_each_member's_sign": {"agree": 2, "disagree": 0}, "on_each_pair's_order": {"agree": 1, "disagree": 0}}, "r²SCAN+rVV10 against rev-vdW-DF2": {"on_each_member's_sign": {"agree": 2, "disagree": 0}, "on_each_pair's_order": {"agree": 1, "disagree": 0}, "mean_difference": 0.085, "mean_absolute_difference_as_percent_of_the_mean_size": 5.0, "mean_absolute_difference_in_changes_between_members_as_percent_of_their_mean_size": 7.3}, "optB88-vdW against rev-vdW-DF2": {"on_each_member's_sign": {"agree": 2, "disagree": 0}, "on_each_pair's_order": {"agree": 1, "disagree": 0}, "mean_difference": -0.075, "mean_absolute_difference_as_percent_of_the_mean_size": 10.3, "mean_absolute_difference_in_changes_between_members_as_percent_of_their_mean_size": 85.4}, "RPBE against rev-vdW-DF2": {"on_each_member's_sign": {"agree": 2, "disagree": 0}, "on_each_pair's_order": {"agree": 1, "disagree": 0}, "mean_difference": -0.04, "mean_absolute_difference_as_percent_of_the_mean_size": 2.4, "mean_absolute_difference_in_changes_between_members_as_percent_of_their_mean_size": 14.6}}}]}